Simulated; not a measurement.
{"formula": "Li6MnS4", "space_group": "P4_2/nmc", "property": "effective masses", "method": {"name": "r²SCAN without spin–orbit coupling or phonons, as the bare bands' conductivity masses, averaged over each edge's carriers at 300 K", "program": "The DFT code and BoltzTraP2 26.3.1", "known_error": "We have no test on magnets or on bands as narrow as its holes', whose masses depend strongly on the functional, and whose real carriers often hop as small polarons."}, "notes": ["A carrier's mass is the harmonic mean over directions.", "The distance to the next band is the least at one k-point, among the states within 0.1 eV of the edge.", "The masses are averaged over magnetic domains.", "The moments are held in their order, which a real crystal may have lost at 300 K. Another order, even of nearly the same energy, can halve or double a heavy mass.", "The remaining notes are on the crystal's structure and ground state.", "r²SCAN can choose the wrong magnetic order, or give one to a crystal that really has none."], "caution": "The crystal's structure or ground state is in some doubt; see the notes after the results.", "values": {"electron_mass_mₑ": 1.0, "electron_masses_by_direction_mₑ": {"in the ab plane": 1.2, "along c": 0.8}, "electron_density_of_states_mass_mₑ": 1.0, "effective_density_of_conduction_states_at_300_K_per_cm3": 2.5e+19, "distance_to_the_next_conduction_band_of_its_spin_eV": 0.05, "hole_mass_mₑ": 6.6, "hole_masses_by_direction_mₑ": {"in the ab plane": 5.7, "along c": 9.7}, "hole_density_of_states_mass_mₑ": 8.7, "effective_density_of_valence_states_at_300_K_per_cm3": 6.4e+20, "distance_to_the_next_valence_band_of_its_spin_eV": 0.0}, "structure": {"origin_choice": 2, "cell": {"a": 8.023, "c": 5.772}, "sites": [["Li", "4d", 0.25, 0.25, 0.2143], ["Li", "8f", 0.5234, 0.4766, 0.25], ["Mn", "2a", 0.75, 0.25, 0.75], ["S", "8g", 0.25, 0.0074, 0.4679]], "relaxed_in": "r²SCAN", "starting_structure": "a calculated one from the Materials Project"}, "ground_state": {"method": "r²SCAN", "program": "dft", "energy_above_hull_meV_per_atom": 11, "magnetic_order": "antiferromagnetic"}, "notes_on_the_results": {"notes": ["The magnetic cell is twice as large as the crystal's primitive cell. That folds the bands, so the next band can be the same one, brought from another wavevector.", "The remaining notes are on the crystal's structure and ground state.", "Learned potentials relaxed some other structures of this formula and put them higher, and DFT didn't calculate them, so one may still be lower.", "Without a U, the gap in r²SCAN of a compound with moments on an open d shell can be several times too narrow."]}, "run_times": {"this_property": ["r²SCAN single point with band energies, 7 runs (44 atoms, 64 k-points, spin-polarised): from 40 s (bands at 1 k-point) to 7.3 min (bands at 320 k-points) on 16 vCPUs (Intel Xeon), summing to 21 min.", "BoltzTraP2, band interpolation and Boltzmann transport (44 atoms, 24 bands, 558 irreducible k-points): 11 s on 4 vCPUs (Intel Xeon).", "Together these used 5.6 vCPU-hours."]}}